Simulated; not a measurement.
{"formula": "CuNiI4", "space_group": "C2", "property": "refractive index and optical absorption", "method": {"name": "r²SCAN+U+rVV10 by independent particles, moved to HSE06's gap, without excitons, local fields, phonons or spin–orbit coupling", "program": "dft", "known_error": "In our test on PbTe, whose gap spin–orbit coupling nearly closes, this method falsely made it a solar cell of 28% efficiency."}, "notes": ["Spin–orbit coupling, which is left out, may change the gap and this spectrum.", "HSE06 can hold up moments and open a false gap in a compound that is really a metal, as many with one d electron or a mixed valence are.", "The onsets share the error of HSE06's gap. In our tests on 44 magnetic insulators of 3d metals, HSE06 missed the measured gap, mostly an edge of absorption, by 0.7 eV on average, and was usually too wide.", "The remaining notes are on the crystal's structure and ground state.", "r²SCAN binds monovalent Cu in halides too weakly against divalent Cu and the metal, by 0.3 to 0.5 eV for each Cu atom in our tests against measurement. So it makes the real CuCl, CuBr and CuI unstable, and halides with less Cu too stable.", "The ground state's two gaps alone don't show whether spin–orbit coupling has inverted the bands.", "With spin–orbit coupling a gap in r²SCAN+U+rVV10 is usually too narrow, unless the bands are inverted, so it needn't be nearer the real one than the gap without.", "r²SCAN+U+rVV10 can choose the wrong magnetic order, or give one to a crystal that really has none.", "With a U, an order of the d orbitals can distort a crystal far more than it really does."], "caution": "Some of these results are doubtful; see the notes after them.", "structure": {"cell": {"a": 9.218, "b": 8.706, "c": 6.788, "beta": 131.17}, "sites": [["Cu", "2a", 0, 0, 0], ["Ni", "2b", 0, 0.2716, 0.5], ["I", "4c", 0.2176, 0.1002, 0.4715], ["I", "4c", 0.2432, 0.3615, 0.9791]], "relaxed_in": "r²SCAN+U+rVV10 (U = 2.4 eV on Ni)", "starting_structure": "a calculated one from the Alexandria database"}, "values": {"refractive_index_at_long_wavelengths": 2.72, "electronic_permittivity": 7.41, "refractive_index_at_589_nm": 2.42, "refractive_index_at_589_nm_by_polarisation": {"at 23° from a": 2.07, "at 17° from b": 2.3, "at 58° from c": 2.85}, "birefringence_at_long_wavelengths": 0.305, "birefringence_at_589_nm": 0.779, "abbe_number": null, "onset_of_direct_absorption_at_1_per_μm_eV": 1.13, "onset_above_band_gap_eV": 0.12, "onset_of_direct_absorption_at_10_per_μm_eV": 1.17, "direct_absorption_at_589_nm_per_μm": 13, "efficiency_of_an_ideal_solar_cell_0.5_μm_thick_by_direct_absorption_percent": 28.7}, "ground_state": {"method": "r²SCAN+U+rVV10", "program": "dft", "energy_above_hull_meV_per_atom": 112, "magnetic_order": "antiferromagnetic", "kind_of_order_is_decided_in_this_method": false}, "notes_on_the_results": {"notes": ["Spin–orbit coupling takes much of r²SCAN+U+rVV10's gap, so this spectrum, which lacks it, may be far from the real one.", "Every transition is moved up by 0.69 eV, which makes the least direct gap 1.13 eV, as in HSE06. The band gap in HSE06 is 1.01 eV, and without phonons nothing is absorbed between the two.", "The transition across r²SCAN+U+rVV10's least direct gap is weak: its Kane energy 2|p|²/m is 0.10 eV, as a mean over polarisations. No transition at that point up to 3.0 eV higher has a mean Kane energy of 1 eV. But absorption is strong just above that gap, so the transition across the least direct gap doesn't describe the edge.", "Up to 8 eV, the mean ε₂, smoothed by 0.1 eV, has peaks of 7.3 at 1.3 eV and 4.0 at 2.4 eV.", "Light of 589 nm lies above the direct gap, so the index there is the real part of a complex one, which we haven't tested and which can change fast with the wavelength. The mean index doesn't rise from 656 nm to 486, where it is 2.32 and 2.08, so it has no Abbe number.", "Sunlight (AM1.5G) offers 47.7 mA/cm² above the band gap of 1.01 eV, of which a film 500 nm thick on a mirror, with no reflection at its front, absorbs 43.4 by direct transitions. With only the radiative loss of a perfect absorber with that gap, a film's efficiency would be 28.7%. That is as uncertain as the absorption near the edge.", "The shift exceeds the gap that it corrects, so the strength of the absorption near the edge is uncertain. Where that absorption is strong, the index is uncertain too, even at long wavelengths. In a magnet one shift for all transitions is crude, and those within an ion's own shell, which colour many such crystals, are missing. If p, d or f levels of I form a band edge, spin–orbit coupling mixes them, which can brighten a weak or forbidden transition, though not one that parity forbids.", "The remaining notes are on the crystal's structure and ground state.", "The crystal's relaxation began in space group I-4 with 6 atoms in the primitive cell, and didn't keep that symmetry.", "The magnetic order is undecided, since the orders that were compared may have ended in different structures or states.", "The crystal has moments on Cu, which has no U, and in our tests on such compounds so narrow a gap in r²SCAN+U+rVV10 was typically a seventh of HSE06's."]}, "run_times": {"this_property": ["HSE06 single point with band energies (12 atoms, 24 k-points, bands at 8 k-points, spin-polarised): 3.5 min on 16 vCPUs (Intel Xeon).", "r²SCAN+U+rVV10 single point with independent-particle optics (12 atoms, 224 k-points, 186 bands, k·p interpolation between the k-points, spin-polarised): 3.6 min on 16 vCPUs (AMD EPYC).", "r²SCAN+U+rVV10 single point with independent-particle optics (12 atoms, 224 k-points, 1 k-point for the optics, 27 empty bands, spin-polarised): 6.1 min on 16 vCPUs (Intel Xeon).", "Together these used 3.5 vCPU-hours."]}}